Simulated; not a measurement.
{"property": "hyperfine couplings of a paramagnetic defect, as ESR and ENDOR would see them", "host": "monoclinic HfO₂", "formula": "HfO2", "defect": "an interstitial Ru", "symbol": "Ru_i", "charge": -1, "spin_S": "1/2", "method": "Every coupling is calculated by DFT, and not measured, in the plane-wave PAW program VASP 6.6.1 (a patched build), with the tensors as in Szász, Hornos, Marsman and Gali (Phys. Rev. B 88, 075202). Each is under its method's name: the screened hybrid HSE06; DD-PBE0, an unscreened hybrid with a share of 1/ε∞ = 0.22 of exact exchange (with ε∞ from r²SCAN in our DFT code); the meta-GGA r²SCAN; or the GGA PBEsol. With less exact exchange a trapped carrier tends to spread further. The cell has 144 sites, on r²SCAN's lattice from our DFT code, with the Γ point alone, a cutoff of 400 eV and the PAW files Hf_sv, O and Ru_sv_GW. The starting structure and the spin came from an earlier search over sites, shapes and spins, in r²SCAN and HSE06 in our DFT code. HSE06 relaxed it at that spin, aiming at forces under 0.05 eV/Å. Each method was then made self-consistent at that one structure and spin, from HSE06's orbitals. The contact term includes VASP's perturbative term for the core's polarisation at O and Ru, which VASP finds with a GGA's potential in every method. It leaves out the frozen core's polarisation at Hf. No quadrupole coupling is given for Hf, as the field gradient there depends too much on the PAW file or on spin–orbit coupling. The calculation is scalar-relativistic, with no spin–orbit coupling, and so has no g shift and no orbital term. It has no vibrations either. Nuclear spins, moments and abundances are from EasySpin's table, after Stone (IAEA INDC(NDS)-0658 and 0650).", "lab_check": "For transition-metal guests' own nuclei, the method missed its check against 28 measured couplings: HSE06's median error in a coupling's size was 39%, with 8 within 30%. DD-PBE0's was 39%, r²SCAN's 51% and PBEsol's 48%. Even the 16 d³ and d⁵ ions of V to Fe, which have little orbital moment, were all too small in size in HSE06, by 30 to 57%. The 5 d⁷ and d⁸ ions of Co, Ni and Cu, whose orbital term is left out, were all too large, by 15 to 216%. For nuclei other than transition-metal guests' own, the method passed its check against 73 measured couplings of 45 centres: HSE06's median error in a coupling's size was 7%, with 65 within 30%. DD-PBE0's was 7%, r²SCAN's 10% and PBEsol's 19%. HSE06's median error in 16 measured quadrupole couplings' sizes was 8%, and 58 of 71 centres had the point group of their source's model. Signs weren't checked, and many of the measured values were read from abstracts or from others' tables. Another 8 measured centres have no finished calculation.", "known_error": "In tests in HSE06 on a few centres, the largest coupling of the atom with the most spin changed by up to 7% in a cell twice as large (5 centres, in SiC, AlN, Si₃N₄ and HfO₂), by up to 3% with a higher cutoff and finer grids (9 centres), and by under 1% when relaxed further (10). In the first two of those tests, weaker couplings changed by up to 11% and 6%. All of those were at the Γ point. For five more centres in smaller cells of InGaZnO₄, In₂O₃ and ZnO, three of them at a mean-value point, the higher cutoff and finer grids changed none by over 4%. In narrower gaps the spin reaches further, and the errors are larger: for Se⁺ in Si, in PBEsol, 512 sites on a mesh changed the nearest Si's coupling by about 20%, and a weaker one by over a factor of two. Each PAW file was tested on a few small radicals or free ions, against all-electron X2C in PySCF in the same functional, with the coupling's operator by our own code. Each isotope below has VASP's error in a for the worst test with s-like spin, and for the worst with pure p or d spin, whose a comes from polarisation alone, where there was such a test. Those errors are percentages of the all-electron HSE06 value, and a positive one lies on the side away from zero. With p or d spin, much of r²SCAN's and PBEsol's difference from HSE06 in a is this error in the core's treatment, so b and the atoms' spins compare the functionals more fairly. The field gradients weren't tested in that way. Quadrupole couplings of B, Zn, Ga, Ge and In may be somewhat off. Searching 47 defects again, with three times the random moves, found a state that was over 0.1 eV lower at 5 of their 154 stable charges (3%), all in oxides.", "definitions": "Couplings are for H = S·A·I, with the state's whole spin S, and include the sign of the isotope's magnetic moment. The isotropic part a is the contact term. The axial part b is half of the dipolar principal value of largest size, so an axial tensor has a + 2b along its axis and a − b across it. At g = 2, 28.0 MHz splits a line by 1 mT. Vzz is the electric field gradient's principal value of largest size, and η is |Vxx − Vyy|/|Vzz|. In the methods other than HSE06, b and Vzz are from the principal values whose axes lie nearest to HSE06's. An atom's spin is the net spin, in electrons, of all the space that is nearer to it than to any other atom, so a vacancy's is shared among its neighbours. The parts by angular momentum are those within its PAW sphere, which misses much of a diffuse orbital and can take in some of a neighbour's. Places are in Å from the defect's middle. They and the axes are in the Cartesian frame of the primitive cell below. A small v is a vacancy.", "notes": ["In the search this charge was never the lowest, at any Fermi level in the gap, so it would be seen only out of equilibrium, as after light or irradiation.", "Spin lies in the d shell of Ru. Except in high-spin d⁵ and octahedral d³, the missing orbital term can change its couplings by up to a factor of three, or even their sign.", "The quadrupole coupling of Ru may be somewhat off, through its PAW file."], "structure_in_HSE06": {"in_words": "One Ru lies between the sites, with 4 O at 2.04 to 2.28 Å and 5 Hf at 2.59 to 2.76 Å.", "atoms_as_element_x_y_z_spin": ["Ru 0.00 0.00 0.00 0.85", "O 0.90 1.47 -1.09 0.01", "O -1.58 -0.95 1.02 0.00", "O 1.44 -1.67 -0.07 0.01", "O -1.17 -1.07 -1.64 0.08", "Hf 2.49 0.13 -0.70 0.00", "Hf -0.48 -2.60 -0.24 -0.01", "Hf -0.98 0.60 2.42 0.01", "Hf -0.56 2.66 -0.13 -0.02", "Hf -2.68 0.18 -0.63 -0.02", "O 0.78 -0.54 2.67 0.03", "O 0.16 2.20 1.81 0.05", "Hf -0.06 0.59 -2.81 0.00", "O -2.30 1.69 0.85 -0.01"]}, "spin_on_all_atoms_by_element": {"HSE06": {"Hf": -0.01, "O": 0.17, "Ru": 0.85}, "DD-PBE0": {"Hf": -0.01, "O": 0.17, "Ru": 0.84}, "r²SCAN": {"Hf": -0.01, "O": 0.18, "Ru": 0.83}, "PBEsol": {"Hf": 0.03, "O": 0.22, "Ru": 0.75}}, "isotopes": {"¹⁰¹Ru": {"I": "5/2", "γ/2π_MHz/T": -2.195, "Q_barn": 0.46, "natural_abundance_percent": 17.06, "tests_on_radicals": {"with pure d spin": {"all_electron_a_in_HSE06_MHz": 149, "VASP's_error_percent": {"HSE06": 1, "r²SCAN": 4, "PBEsol": 0}}}}, "¹⁷O": {"I": "5/2", "γ/2π_MHz/T": -5.774, "Q_barn": -0.0256, "natural_abundance_percent": 0.038, "tests_on_radicals": {"with s-like spin": {"all_electron_a_in_HSE06_MHz": -275, "VASP's_error_percent": {"HSE06": 3, "r²SCAN": 15, "PBEsol": 6}}, "with pure p spin": {"all_electron_a_in_HSE06_MHz": -58.8, "VASP's_error_percent": {"HSE06": 5, "r²SCAN": 69, "PBEsol": 19}}, "VASP's_error_in_b_in_HSE06_percent": 2}}, "¹⁷⁷Hf": {"I": "7/2", "γ/2π_MHz/T": 1.728, "Q_barn": 3.37, "natural_abundance_percent": 18.6, "tests_on_radicals": {"with pure d spin": "none", "with s-like spin": {"all_electron_a_in_HSE06_MHz": 511, "VASP's_error_percent": {"HSE06": 10, "r²SCAN": 10, "PBEsol": 12}}, "VASP's_error_in_b_in_HSE06_percent": -7}}}, "about_the_shells": "No symmetry was imposed on the runs. The approximate point group has those of the crystal's operations that keep the nearby atoms within 0.07 Å (0.2 Å in a flexible network, if its bonds match), and the main spins and their couplings within 15%, in HSE06 or on a mesh if one was run. Spins and tensors are averaged over it, since the supercell and its k-point often have less symmetry than the defect. Where they split like nuclei by more than that, the group found is too low. A shell is the nuclei of one element that lie about as far from the defect's middle and whose principal values match within about 5% of the largest, by symmetry or by chance. Its values are their mean, and its place, neighbours and axis are those of one of them. Only the defect's own atoms, those with the most spin and the most strongly coupled are given, and none that lies nearly as close to the defect's image in the next cell. The values are for one frozen structure, whose spin can be gathered on fewer atoms than ESR finds. A real centre that hops or tunnels between like distortions shows their average, and one on another of the host's sites may differ.", "approximate_point_group": "C1", "shells": [{"nucleus": "¹⁰¹Ru", "count": 1, "role": "the defect's own and the one with the most spin in HSE06", "place_Å": "0.00 0.00 0.00", "neighbours": "4 O at 2.04 to 2.28 Å and 5 Hf at 2.59 to 2.76 Å", "spin_on_each_atom": {"HSE06": 0.847, "DD-PBE0": 0.84, "r²SCAN": 0.832, "PBEsol": 0.752}, "spin_in_its_sphere_in_HSE06": {"s": 0.018, "p": 0.004, "d": 0.732}, "isotropic_a_MHz": {"HSE06": -121, "DD-PBE0": -120, "r²SCAN": -104, "PBEsol": -163}, "core's_part_of_a_in_HSE06_MHz": 17.9, "axial_b_MHz": {"HSE06": -23.5, "DD-PBE0": -23.7, "r²SCAN": -20.6, "PBEsol": -24.9}, "principal_values_in_HSE06_MHz": [-168, -108, -86.0], "axis_of_b_in_HSE06": "0.47 0.48 0.74", "quadrupole_coupling_eQVzz/h_MHz": {"HSE06": 207, "DD-PBE0": 206, "r²SCAN": 197, "PBEsol": 188}, "η_in_HSE06": 0.7}, {"nucleus": "¹⁷O", "count": 1, "place_Å": "-1.17 -1.07 -1.64", "from_the_nearest_atom_with_the_most_spin_Å": 2.28, "neighbours": "4 Hf at 2.18 to 2.32 Å and 1 Ru at 2.28 Å", "spin_on_each_atom": {"HSE06": 0.078, "DD-PBE0": 0.079, "r²SCAN": 0.083, "PBEsol": 0.092}, "spin_in_its_sphere_in_HSE06": {"s": 0.009, "p": 0.055}, "isotropic_a_MHz": {"HSE06": -75.7, "DD-PBE0": -75.4, "r²SCAN": -79.0, "PBEsol": -74.5}, "core's_part_of_a_in_HSE06_MHz": 8.63, "axial_b_MHz": {"HSE06": -11.6, "DD-PBE0": -11.7, "r²SCAN": -12.5, "PBEsol": -13.2}, "principal_values_in_HSE06_MHz": [-98.8, -64.3, -64.0], "axis_of_b_in_HSE06": "0.57 0.46 0.68", "quadrupole_coupling_eQVzz/h_MHz": {"HSE06": -1.63, "DD-PBE0": -1.65, "r²SCAN": -1.65, "PBEsol": -1.98}, "η_in_HSE06": 0.36}, {"nucleus": "¹⁷O", "count": 1, "place_Å": "0.16 2.20 1.81", "from_the_nearest_atom_with_the_most_spin_Å": 2.85, "neighbours": "3 Hf at 2.03 to 2.12 Å", "spin_on_each_atom": {"HSE06": 0.047, "DD-PBE0": 0.047, "r²SCAN": 0.048, "PBEsol": 0.055}, "spin_in_its_sphere_in_HSE06": {"s": 0.002, "p": 0.028}, "isotropic_a_MHz": {"HSE06": -17.4, "DD-PBE0": -17.2, "r²SCAN": -19.7, "PBEsol": -15.8}, "core's_part_of_a_in_HSE06_MHz": 4.69, "axial_b_MHz": {"HSE06": -6.01, "DD-PBE0": -6.1, "r²SCAN": -6.48, "PBEsol": -6.85}, "principal_values_in_HSE06_MHz": [-29.4, -11.4, -11.4], "axis_of_b_in_HSE06": "-0.26 0.76 0.59", "quadrupole_coupling_eQVzz/h_MHz": {"HSE06": -0.74, "DD-PBE0": -0.71, "r²SCAN": -0.62, "PBEsol": -0.48}, "η_in_HSE06": 0.86}, {"nucleus": "¹⁷⁷Hf", "count": 1, "place_Å": "-2.30 -2.04 -3.26", "from_the_nearest_atom_with_the_most_spin_Å": 4.48, "neighbours": "7 O at 2.04 to 2.24 Å", "spin_on_each_atom": {"HSE06": 0.013, "DD-PBE0": 0.013, "r²SCAN": 0.015, "PBEsol": 0.017}, "spin_in_its_sphere_in_HSE06": {"s": 0.001, "p": 0.001, "d": 0.012}, "isotropic_a_MHz": {"HSE06": 21.8, "DD-PBE0": 22.1, "r²SCAN": 21.7, "PBEsol": 25.4}, "axial_b_MHz": {"HSE06": 1.79, "DD-PBE0": 1.84, "r²SCAN": 1.82, "PBEsol": 2.28}, "principal_values_in_HSE06_MHz": [25.4, 20.1, 19.9], "axis_of_b_in_HSE06": "0.59 0.41 0.70"}, {"nucleus": "¹⁷O", "count": 1, "place_Å": "0.78 -0.54 2.67", "from_the_nearest_atom_with_the_most_spin_Å": 2.83, "neighbours": "3 Hf at 2.06 to 2.14 Å", "spin_on_each_atom": {"HSE06": 0.03, "DD-PBE0": 0.03, "r²SCAN": 0.031, "PBEsol": 0.033}, "spin_in_its_sphere_in_HSE06": {"s": 0.002, "p": 0.015}, "isotropic_a_MHz": {"HSE06": -12.9, "DD-PBE0": -12.9, "r²SCAN": -14.8, "PBEsol": -12.4}, "core's_part_of_a_in_HSE06_MHz": 2.38, "axial_b_MHz": {"HSE06": -3.32, "DD-PBE0": -3.37, "r²SCAN": -3.64, "PBEsol": -3.59}, "principal_values_in_HSE06_MHz": [-19.5, -9.66, -9.51], "axis_of_b_in_HSE06": "-0.11 -0.36 0.93", "quadrupole_coupling_eQVzz/h_MHz": {"HSE06": 1.09, "DD-PBE0": 1.05, "r²SCAN": 0.91, "PBEsol": 0.89}, "η_in_HSE06": 0.53}, {"nucleus": "¹⁷⁷Hf", "count": 1, "place_Å": "-0.98 0.60 2.42", "from_the_nearest_atom_with_the_most_spin_Å": 2.68, "neighbours": "7 O at 2.06 to 2.32 Å and 1 Ru at 2.68 Å", "spin_on_each_atom": {"HSE06": 0.015, "DD-PBE0": 0.015, "r²SCAN": 0.015, "PBEsol": 0.016}, "spin_in_its_sphere_in_HSE06": {"p": 0.001, "d": 0.008}, "isotropic_a_MHz": {"HSE06": 9.92, "DD-PBE0": 9.83, "r²SCAN": 8.69, "PBEsol": 9.07}, "axial_b_MHz": {"HSE06": 1.58, "DD-PBE0": 1.59, "r²SCAN": 1.49, "PBEsol": 1.63}, "principal_values_in_HSE06_MHz": [13.1, 8.59, 8.09], "axis_of_b_in_HSE06": "-0.50 0.27 0.83"}, {"nucleus": "¹⁷O", "count": 1, "place_Å": "-1.58 -0.95 1.02", "from_the_nearest_atom_with_the_most_spin_Å": 2.11, "neighbours": "1 Ru at 2.11 Å and 4 Hf at 2.13 to 2.35 Å", "spin_on_each_atom": {"HSE06": 0.002, "DD-PBE0": 0.002, "r²SCAN": 0.003, "PBEsol": 0.005}, "spin_in_its_sphere_in_HSE06": {"s": 0.001}, "isotropic_a_MHz": {"HSE06": -9.12, "DD-PBE0": -9.26, "r²SCAN": -9.93, "PBEsol": -9.71}, "core's_part_of_a_in_HSE06_MHz": -0.17, "axial_b_MHz": {"HSE06": -0.83, "DD-PBE0": -0.85, "r²SCAN": -0.94, "PBEsol": -1.05}, "principal_values_in_HSE06_MHz": [-10.8, -8.44, -8.13], "axis_of_b_in_HSE06": "0.65 0.76 0.04", "quadrupole_coupling_eQVzz/h_MHz": {"HSE06": -2.67, "DD-PBE0": -2.66, "r²SCAN": -2.57, "PBEsol": -2.66}, "η_in_HSE06": 0.66}, {"nucleus": "¹⁷⁷Hf", "count": 1, "place_Å": "-0.56 2.66 -0.13", "from_the_nearest_atom_with_the_most_spin_Å": 2.72, "neighbours": "7 O at 2.11 to 2.29 Å and 1 Ru at 2.72 Å", "spin_on_each_atom": {"HSE06": -0.019, "DD-PBE0": -0.018, "r²SCAN": -0.022, "PBEsol": -0.008}, "spin_in_its_sphere_in_HSE06": {"d": -0.017}, "isotropic_a_MHz": {"HSE06": -6.95, "DD-PBE0": -6.87, "r²SCAN": -8.47, "PBEsol": -5.33}, "axial_b_MHz": {"HSE06": -0.49, "DD-PBE0": -0.48, "r²SCAN": -0.57, "PBEsol": -0.21}, "principal_values_in_HSE06_MHz": [-7.93, -6.6, -6.33], "axis_of_b_in_HSE06": "0.11 0.99 -0.03"}], "agreement_between_methods": {"about": "Each is against HSE06. The overlap is 1 − Σ|s − s′|/Σ(|s| + |s′|) over all atoms, and is 1 where their spins are the same. The counts and the mean are over the shells above that have a principal value of 5 MHz or more in HSE06, and the mean is of the changes' sizes, in the principal value whose axis lies nearest to that of HSE06's largest. DD-PBE0 has nearly HSE06's share of exact exchange in this host, so their agreement is little test.", "DD-PBE0": {"overlap_of_the_atoms'_spins": 0.99, "shells_with_the_same_sign_of_a": "8 of 8", "same_strongest_shell": true, "mean_change_in_the_largest_principal_value_percent": 1}, "r²SCAN": {"overlap_of_the_atoms'_spins": 0.98, "shells_with_the_same_sign_of_a": "8 of 8", "same_strongest_shell": true, "mean_change_in_the_largest_principal_value_percent": 11}, "PBEsol": {"overlap_of_the_atoms'_spins": 0.91, "shells_with_the_same_sign_of_a": "8 of 8", "same_strongest_shell": true, "mean_change_in_the_largest_principal_value_percent": 11}}, "host_crystal": {"space_group": "P2_1/c", "primitive_cell_Å": ["5.1136 0.0000 -0.0068", "0.0000 5.1816 0.0000", "-0.8647 0.0000 5.2237"], "supercell_matrix": [[-1, 2, -1], [1, 2, 1], [2, -1, -1]], "nearest_image_Å": 12.4}, "run_times": ["a rough start in PBEsol or PBEsol+U, an HSE06 relaxation, and the couplings in HSE06 and then in the three other methods, in VASP (145 atoms): 12,403 s on 16 vCPUs (AMD EPYC)."]}